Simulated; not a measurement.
{"formula": "Fe7Co", "space_group": "Pmmm", "property": "relaxed structure and formation energy", "method": {"name": "r²SCAN", "program": "dft", "known_error": "On magnetic metals in our tests, it missed measured formation enthalpies by 0.08 eV per atom and volumes by 2% on average. Its competing phases and elements may have used one too. Put on one zero, their energies agreed within 0.13 meV per atom in nine of ten, but about one magnetic run in fifty ended in another state."}, "notes": ["A learned potential took the relaxation's first steps, and DFT finished it. No distortion of lower symmetry was looked for, except any that an order of spins or orbitals brings, so the crystal may be unstable against one.", "The hull is built from a list of measured and predicted phases of these elements, in the same method. Most of those were relaxed by a learned potential and then loosely by DFT, which in a few left the potential's cell as it was.", "In our tests the cohesive energies of 22 transition metals missed by 0.4 eV per atom on average, and a compound carries its elements' errors in proportion.", "The states at the Fermi level are averaged over about 0.1 eV.", "A label such as Fe1 counts that element's sites, in the structure's order.", "The formation energy is relative to ferromagnetic bcc Fe and ferromagnetic fcc Co (lower in r²SCAN than its usual form).", "r²SCAN puts the magnetic metals Cr, Fe and Co too low in energy beside many of their compounds, so one that has been made can seem unstable, most of all where that element is among its competing phases. In our tests, the formation energies of CoSb, Co₂P, Zr₂Co, HfCo₂, FeGe, FeSi and Cr₃Si lay about 0.1 to 0.2 eV per atom above measured ones, but those of Pt's alloys with Cr or Fe (CrPt₃, FePt, FePt₃ and Fe₃Pt) lay about as far below.", "r²SCAN can give a metal moments that are too large, or that the real one lacks, and can choose the wrong order."], "structure": {"cell": {"a": 2.843, "b": 4.039, "c": 8.081}, "sites": [["Fe", "1a", 0, 0, 0], ["Fe", "1c", 0, 0, 0.5], ["Fe", "1f", 0.5, 0.5, 0], ["Fe", "2r", 0, 0.5, 0.2542], ["Fe", "2s", 0.5, 0, 0.2482], ["Co", "1h", 0.5, 0.5, 0.5]], "relaxed_in": "r²SCAN", "before_relaxation": {"source": "a calculated one from the Alexandria database", "space_group": "Pmmm", "cell": {"a": 2.83, "b": 4.025, "c": 8.076}, "sites": [["Fe", "1a", 0, 0, 0], ["Fe", "1c", 0, 0, 0.5], ["Fe", "1f", 0.5, 0.5, 0], ["Fe", "2r", 0, 0.5, 0.2517], ["Fe", "2s", 0.5, 0, 0.2498], ["Co", "1h", 0.5, 0.5, 0.5]]}}, "values": {"formation_energy_eV_per_atom": -0.065, "energy_above_hull_meV_per_atom": 3, "cohesive_energy_eV_per_atom": 4.74, "band_gap_eV": 0.0, "states_at_fermi_level_per_eV_per_atom": 0.6, "unenhanced_sommerfeld_coefficient_mJ_per_K2_per_mol_of_atoms": 1.41, "density_g_per_cm3": 8.05, "volume_Å3_per_atom": 11.6, "magnetic_order": "ferromagnetic", "kind_of_order_is_decided_in_this_method": true, "net_moment_μB_per_formula_unit": 20.29, "dimensions_of_bonding": 3, "is_polar": false, "nearest_neighbours_Å": {"Fe–Co": 2.44, "Fe–Fe": 2.46}, "neighbours": {"Fe1": "14 Fe (8 at 2.46 to 2.47 and 6 at 2.84 to 2.88 Å)", "Fe2": "4 Co at 2.47 Å and 10 Fe (4 at 2.48, 4 at 2.83 and 2 at 2.84 Å)", "Fe3": "14 Fe (8 at 2.47 to 2.50 and 6 at 2.84 to 2.85 Å)", "Fe4": "2 Co at 2.44 Å and 12 Fe (6 at 2.47 to 2.50 and 6 at 2.83 to 2.88 Å)", "Fe5": "12 Fe (8 at 2.46 to 2.48 and 4 at 2.84 to 2.85 Å) and 2 Co at 2.87 Å", "Co": "12 Fe (4 at 2.44, 4 at 2.47 and 4 at 2.87 Å) and 2 Co at 2.84 Å"}, "lowest_mixture_of_other_formulas": [{"formula": "Fe4Co", "space_group": "I4/mmm", "share_of_atoms": 0.625, "formation_energy_eV_per_atom": -0.109, "structure_is_from": "Alexandria"}, {"formula": "Fe", "share_of_atoms": 0.375}], "energy_above_that_mixture_meV_per_atom": 3}, "notes_on_the_results": {"notes": ["Another structure of this formula, one from the Materials Project in space group Im-3m, lies 5 meV per atom above the crystal, which counts as a tie, and has nearly the same volume."]}, "run_times": {"relaxation_and_ground_state": ["The learned potential PET-OMat, first guess at the structure, which DFT may not use (8 atoms): 7 s on 4 vCPUs (Intel Xeon).", "r²SCAN single point, 19 runs (8 atoms): from 10 s (96 k-points, spin-polarised) to 27 s (480 k-points, spin-polarised, light settings) on 4 vCPUs (AMD EPYC), summing to 6.0 min.", "r²SCAN single point, 21 runs (spin-polarised): from 11 s (16 atoms, 240 k-points, light settings) to 34 s (16 atoms, 256 k-points, light settings) on 16 vCPUs, summing to 5.5 min.", "r²SCAN relaxation, 5 runs (spin-polarised): from 15 s (8 atoms, 420 k-points, 6 steps) to 37 s (16 atoms, 224 k-points, 9 steps) on 16 vCPUs (AMD EPYC), summing to 1.7 min.", "r²SCAN single point, with its SCF unconverged, 3 runs (8 atoms, 480 k-points, spin-polarised, light settings): 3.0 to 3.2 min each on 4 vCPUs (AMD EPYC), summing to 9.3 min.", "r²SCAN single point, 8 runs (spin-polarised, light settings): from 57 s (8 atoms, 480 k-points) to 3.2 min (16 atoms, 256 k-points) on 16 vCPUs (AMD EPYC), summing to 16 min.", "r²SCAN single point, 2 runs (8 atoms, 480 k-points, spin-polarised, light settings): 60 to 75 s each on 4 vCPUs (AMD EPYC).", "r²SCAN relaxation, with its SCF unconverged (8 atoms, 420 k-points, spin-polarised, 5 steps): 3.4 min on 16 vCPUs (AMD EPYC).", "r²SCAN relaxation (8 atoms, 420 k-points, spin-polarised, 22 steps): 23 min on 16 vCPUs (AMD EPYC).", "r²SCAN single point with band energies (8 atoms, 936 k-points, bands at 388 k-points, spin-polarised): 27 s on 16 vCPUs (AMD EPYC).", "Together these used 15 vCPU-hours."]}}